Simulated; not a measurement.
{"formula": "CrPSe3S", "space_group": "C2/m", "property": "lattice thermal conductivity", "of": {"temperature_K": 600}, "method": {"name": "the phonons' Boltzmann equation with three-phonon, four-phonon and isotope scattering but none by spins, and wave-like tunnelling between branches, on forces from r²SCAN+rVV10", "program": "The DFT code, phono3py 4.13 and FourPhonon 1.3, with our own scripts for the force constants", "known_error": "In our test of r²SCAN+rVV10 near 300 K on 14 crystals of layers or chains, and none of molecules, it was typically a factor of 1.4 from the measured value, and mostly too high. None of those was a metal or a magnet, or held hydrogen."}, "notes": ["Se and S are ordered here on sites with like surroundings, over which a real sample may mix them at random. The conductivity is the ordered model's. Scattering by disorder is left out, so the disordered alloy's may be several times lower, above all where it mixes unlike masses.", "The conductivity is a mean over directions, for the perfect lattice as it is at 0 K, whether or not that survives to this temperature.", "The force constants were fitted to the forces in 58 randomly displaced supercells, with Born charges found by perturbation theory with PBEsol+U, on the crystal as relaxed in that, with a U of 2.8 eV on Cr.", "Across weak bonds the value is the least sure: in three layered crystals, other random supercells moved it by 11 to 24%, and the ratio of the best direction to the worst by up to 37%.", "The forces are those of the antiferromagnetic state that was calculated, at 0 K. Heat that the spins carry is left out, and so is their scattering of phonons. That scattering would lower the lattice's part, above all where the spins are disordered. In our test at 300 K, MnF₂, MnO and MnTe, and NiO and Fe₂O₃ with a U, came out at 0.7 to 1.4 times their measured conductivities, but Cr₂O₃ at 3.4 times.", "The strongest bonds set the cubic forces' share, which says little of a loosely held atom.", "The carriers' medians are weighted by the heat that each mode carries, and that of the free path needn't be the product of the other two. These medians follow whichever modes still carry the heat, so more scattering can raise them.", "The carriers' speed along a direction is only its part that way, and the figures that name no direction are of the mean.", "Branches are counted from the lowest at each wavevector.", "The phonons' mesh has 810 wavevectors, and a listed mode's share of the heat is that of all its equivalent wavevectors together. The modes nearest Γ also stand for the longer waves that the mesh misses, so their shares, and those of the lowest frequencies, depend on the mesh.", "Tunnelling between branches is in the conductivity, and is left out of the shares of the heat and of the medians.", "An element's sites are numbered in the order in which the structure lists them.", "The heat capacity and the diffusivity too are the vibrations' alone.", "Wavevectors q are in the reciprocal axes of the conventional cell.", "The remaining notes are on the crystal's structure and ground state.", "Without a U, the gap in r²SCAN+rVV10 of a compound with moments on an open d shell can be several times too narrow.", "r²SCAN+rVV10 can choose the wrong magnetic order, or give one to a crystal that really has none."], "structure": {"cell": {"a": 11.249, "b": 7.478, "c": 6.41, "beta": 92.38}, "sites": [["Cr", "4g", 0, 0.2486, 0], ["P", "4i", 0.2905, 0, 0.1606], ["Se", "4i", 0.3721, 0, 0.8448], ["Se", "8j", 0.1341, 0.2581, 0.696], ["S", "4i", 0.1052, 0, 0.1846]], "relaxed_in": "r²SCAN+rVV10", "starting_structure": "a calculated one from the Open Quantum Materials Database"}, "values": {"conductivity_W_per_m_K": 2.5, "conductivity_by_axis_W_per_m_K": {"a": 4.1, "b": 2.7, "c": 0.7}, "principal_conductivities_W_per_m_K": [0.68, 2.7, 4.1], "isotopically_pure_conductivity_W_per_m_K": 2.5, "conductivity_in_100_nm_grains_W_per_m_K": 1.7, "conductivity_by_axis_within_one_100_nm_grain_W_per_m_K": {"a": 2.8, "b": 1.8, "c": 0.47}, "frequency_below_which_heat_is_carried_in_100_nm_grains_cm-1": {"50%": 43, "90%": 103}, "percent_of_heat_by_the_lowest_three_branches_in_100_nm_grains": 76, "lattice_thermal_diffusivity_mm2_per_s": 1.4, "isochoric_heat_capacity_MJ_per_m3_K": 1.79, "heat_carriers": {"median_free_path_nm": 32, "median_speed_km_per_s": 2.2, "median_lifetime_ps": 13, "percent_of_heat_capacity_that_carries_half_the_heat": 0.85}, "heat_carriers_along_the_best_direction": {"median_speed_km_per_s": 2.1, "median_lifetime_ps": 12, "percent_of_heat_capacity_that_carries_half_the_heat": 0.59}, "heat_carriers_along_the_worst_direction": {"median_speed_km_per_s": 1.2, "median_lifetime_ps": 22, "percent_of_heat_capacity_that_carries_half_the_heat": 0.15}, "frequency_below_which_heat_is_carried_cm-1": {"50%": 38, "90%": 89}, "percent_of_heat_by_frequency_cm-1": {"0 to 20": 13, "20 to 40": 46, "40 to 60": 23, "60 to 80": 5, "80 to 100": 6, "100 to 120": 2, "over 120": 5}, "percent_of_heat_by_branch": {"1": 24, "2": 30, "3": 29, "4": 3, "5": 1, "6": 2, "7 to 36": 11}, "modes_that_carry_the_most_heat": [{"branch": 3, "at": "q = (0, 1/9, 0)", "equivalent_wavevectors": 2, "frequency_cm-1": 20, "speed_km_per_s": 4.0, "lifetime_ps": 96, "percent_of_heat": 3.9}, {"branch": 3, "at": "q = (1/5, 0, 0)", "equivalent_wavevectors": 2, "frequency_cm-1": 30, "speed_km_per_s": 4.9, "lifetime_ps": 45, "percent_of_heat": 3.6}, {"branch": 2, "at": "q = (1/5, 1/9, 0)", "equivalent_wavevectors": 4, "frequency_cm-1": 20, "speed_km_per_s": 2.7, "lifetime_ps": 76, "percent_of_heat": 2.9}, {"branch": 3, "at": "q = (0, 1/9, 1/9)", "equivalent_wavevectors": 4, "frequency_cm-1": 22, "speed_km_per_s": 3.5, "lifetime_ps": 36, "percent_of_heat": 2.3}, {"branch": 3, "at": "q = (1/5, 0, −1/9)", "equivalent_wavevectors": 2, "frequency_cm-1": 32, "speed_km_per_s": 4.5, "lifetime_ps": 38, "percent_of_heat": 2.1}, {"branch": 2, "at": "q = (1/5, 0, 0)", "equivalent_wavevectors": 2, "frequency_cm-1": 19, "speed_km_per_s": 3.1, "lifetime_ps": 56, "percent_of_heat": 1.8}, {"branch": 2, "at": "q = (0, 1/9, 0)", "equivalent_wavevectors": 2, "frequency_cm-1": 15, "speed_km_per_s": 3.1, "lifetime_ps": 63, "percent_of_heat": 1.5}, {"branch": 2, "at": "q = (0, 1/9, 1/9)", "equivalent_wavevectors": 4, "frequency_cm-1": 19, "speed_km_per_s": 2.7, "lifetime_ps": 40, "percent_of_heat": 1.5}], "heat_capacity_weighted_anharmonic_linewidth_percent_of_frequency": 1.9, "cubic_forces_at_classical_thermal_displacements_percent_of_harmonic": 24, "four_phonon_percent_of_heat_carrying_phonons_scattering": 10, "tunnelling_percent_of_conductivity": 4}, "ground_state": {"method": "r²SCAN+rVV10", "program": "dft", "energy_above_hull_meV_per_atom": 12, "magnetic_order": "antiferromagnetic"}, "notes_on_the_results": {"notes": ["The direction of the lowest principal value lies 2° from the normal to a and b.", "The conductivity would be 12% higher without four-phonon scattering, and 4% lower in the relaxation-time approximation.", "Our own correction for the longest sound waves, which phono3py's mesh samples poorly, gives 12% of the conductivity.", "The grains' walls are taken to scatter every phonon. The conductivity in grains includes 0.09 W/(m K) of tunnelling, which was calculated again with the walls' scattering added to the modes' widths. The values by axis within one grain include tunnelling.", "Tunnelling isn't calculated again for the mean values without four-phonon scattering and with one isotope of each element, but is held at 0.09 W/(m K).", "By the fitted force constants, the lowest optical mode at Γ is 54 cm⁻¹, with 93% of its kinetic energy on Se (85% on Se2); and the lowest mode of the waves that double the cell, at q = (0, 0, 1/2), is 19 cm⁻¹, moving the atoms mostly along b, with 69% of its kinetic energy on Se (47% on Se2 and 22% on Se1) and 14% on Cr. Under 40 cm⁻¹ the fit can be off by tens of cm⁻¹, and can hide a weak instability. A mode can be low because its atoms are heavy, so these shares needn't show which atom is held most loosely.", "A separate calculation of its harmonic spectrum, by frozen waves, found no imaginary mode at its own wavevectors."]}, "run_times": {"this_property": ["Drawing of randomly displaced supercells: 2 s on 4 vCPUs (AMD EPYC).", "r²SCAN+rVV10 single point, 62 runs (spin-polarised): from 34 s (72 atoms, 6 k-points) to 2.4 min (120 atoms, 2×2×2 k-mesh) on 16 vCPUs (AMD EPYC), summing to 81 min.", "PBEsol+U single point (24 atoms, 18 k-points, spin-polarised): 20 s on 4 vCPUs (AMD EPYC).", "PBEsol+U single point (24 atoms, 128 k-points, spin-polarised): 24 s on 16 vCPUs (AMD EPYC).", "PBEsol+U relaxation, 2 runs (24 atoms, spin-polarised): 21 s (75 k-points, 2 steps) and 37 s (42 k-points, 8 steps) on 16 vCPUs (AMD EPYC).", "PBEsol+U single point with band energies, 2 runs (24 atoms, 75 k-points, spin-polarised): 25 s (bands at 18 k-points) and 67 s (bands at 105 k-points) on 16 vCPUs (AMD EPYC).", "PBEsol+U DFPT permittivity and Born charges with their ground state (24 atoms, 75 k-points, further k-points of its own for the field's response, spin-polarised): 5.4 min on 16 vCPUs (AMD EPYC).", "phono3py and FourPhonon, phonon Boltzmann transport with three-phonon scattering and randomly sampled four-phonon processes, after a fit of force constants to given forces (12 atoms, 810 three-phonon q-points): 8.0 min on 16 vCPUs (AMD EPYC).", "Together these used 26 vCPU-hours."]}}